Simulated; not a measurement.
{"material": "amorphous In₈₃W₁₇ oxide", "family": "amorphous oxide semiconductors", "design": {"base": "In", "second": "W", "second_percent": 17, "third": null, "third_percent": 0, "fourth": null, "fourth_percent": 0}, "nominal_atomic_percent": {"In": 30.13, "O": 63.7, "W": 6.17}, "method": "One cell of this glass, which learned potentials quenched from the melt and DFT then relaxed. One cell's values scatter about the glass's. Springs kept the hot anions from pairing. So fast a quench leaves more disorder than a real glass has, and the composition may really crystallise or unmix. VASP then calculated the cells in r²SCAN+rVV10 at one k-point, without spin. A cell counts as relaxed if no force is over 0.15 eV/Å. A learned potential proposes how the ions follow a strain or a field, and directions in which it slides are pinned. That can leave one cell's modulus a fifth too high. The moduli are Voigt's averages, an upper bound. Neighbours are counted within 1.32 times the cation's usual distance to its three nearest anions, and their means are over the cations. The mean bond length averages each kind of bond's median. The formation energy is from the elements' crystals and molecules, whose runs had their own cutoff and k-meshes, with no correction. The electrons' responses are plain r²SCAN's. The spectrum is of independent electrons on a finer mesh, with the empty bands raised by HSE06's shift. Tauc's line is fitted where α is 30,000 to 200,000 per cm, and no gap is given where it ends well below the cells' lowest transitions. The index is at 633 nm, from ε∞ in a finite field, with that spectrum's dispersion.", "check_against_measurements": {"summary": "Against measurements on dense films and bulk glasses of oxides and oxynitrides, this method's mean error, and its root-mean-square error in a change, were: density 1% low and 5% (45 cases); Young's modulus 18% low and 21% (29 cases); index 1% high and 3% (34 cases); dielectric constant κ 3% low and 37% (76 cases); Tauc gap 13% low and 23% (31 cases, and 1 with no value). Over amorphous materials of all sorts, they were 1% high and 2% for 50 bond lengths, and 1% high and 13% for 53 coordination numbers. No formation energy or thermal conductivity was compared.", "properties": {"density": {"bar": "met", "least_change_taken_as_resolved": "12%"}, "Young's modulus": {"bar": "missed, with an error in a change of 21% (23% among films), against a bar of 11% and 64% for predicting no change", "least_change_taken_as_resolved": "26%"}, "refractive index": {"bar": "missed, with an error in a change of 4.1% among films, against a bar of 3.5% and 19% for predicting no change", "least_change_taken_as_resolved": "7%"}, "dielectric constant κ": {"bar": "missed, with an error in a change of 37% (45% among films), against a bar of 15% and 90% for predicting no change", "least_change_taken_as_resolved": "57%"}, "mean bond length": {"bar": "missed, with an error in a change of 2.7% among films, against a bar of 2% and 22% for predicting no change", "least_change_taken_as_resolved": "4%"}, "mean coordination number": {"bar": "missed, with an error in a change of 13% (15% among films), against a bar of 10% and 69% for predicting no change", "least_change_taken_as_resolved": "17%"}}}, "atoms_in_the_cell": {"In": 30, "O": 63, "W": 6}, "density_g_per_cm3": 6.98, "youngs_modulus_gpa": 103.464, "mean_coordination": 5.639, "mean_bond_length_angstrom": 2.113, "formation_energy_ev_per_atom": -1.899, "bulk_modulus_gpa": 100.42, "shear_modulus_gpa": 38.947, "failures": [], "structure_from_the_learned_potential": {"cubic_cell_side_angstrom": 11.002, "positions_angstrom": {"In": [[2.751, 3.394, 0.854], [8.637, 1.336, 9.132], [5.556, 2.493, 8.928], [2.457, 8.144, 10.378], [3.639, 4.183, 5.854], [8.517, 7.654, 2.568], [3.042, 7.098, 6.691], [5.205, 5.698, 9.227], [10.402, 1.37, 1.496], [8.872, 8.853, 5.527], [7.015, 1.723, 0.744], [10.32, 4.107, 3.026], [6.749, 2.088, 6.03], [2.161, 1.39, 3.274], [10.818, 3.562, 6.911], [2.981, 1.405, 6.421], [9.77, 9.607, 10.673], [10.776, 3.809, 10.247], [0.946, 9.332, 6.933], [5.788, 7.1, 4.455], [0.076, 6.562, 0.88], [6.76, 10.78, 3.63], [7.968, 4.685, 0.535], [0.279, 6.52, 5.03], [2.404, 4.194, 8.872], [4.466, 10.956, 0.736], [0.635, 9.097, 2.81], [10.406, 6.717, 8.698], [2.719, 6.224, 2.909], [5.251, 3.446, 3.261]], "O": [[1.727, 8.3, 5.132], [2.375, 5.767, 5.142], [1.983, 3.188, 7.012], [8.943, 5.682, 2.199], [3.478, 2.482, 4.519], [7.627, 6.677, 5.573], [6.657, 3.502, 1.745], [1.589, 2.313, 10.227], [4.154, 3.837, 9.949], [7.365, 9.315, 6.893], [8.831, 0.66, 0.272], [3.006, 0.955, 8.517], [0.606, 10.781, 8.477], [7.033, 1.365, 7.851], [8.52, 10.908, 4.65], [4.599, 8.925, 1.137], [10.938, 0.025, 3.056], [9.623, 2.114, 3.499], [2.496, 10.211, 3.27], [7.51, 3.018, 10.106], [2.18, 8.158, 8.189], [4.755, 2.538, 6.882], [10.488, 7.665, 6.787], [8.602, 10.19, 9.061], [0.638, 5.797, 2.839], [2.763, 10.36, 6.11], [0.963, 1.36, 5.107], [10.117, 7.999, 4.015], [0.578, 5.019, 8.313], [5.837, 6.736, 2.27], [4.21, 7.035, 10.499], [7.657, 3.962, 5.722], [3.53, 1.581, 1.662], [3.845, 7.88, 3.556], [1.532, 4.898, 10.918], [3.697, 4.548, 2.287], [6.643, 6.942, 7.974], [9.713, 3.338, 1.011], [6.008, 8.963, 9.685], [1.823, 7.745, 1.522], [8.7, 7.778, 9.387], [5.228, 5.057, 4.758], [0.387, 0.071, 0.083], [1.013, 2.733, 2.168], [10.532, 4.596, 5.118], [9.558, 1.963, 6.174], [9.066, 5.259, 7.658], [4.582, 8.193, 5.888], [0.347, 7.973, 10.149], [7.382, 8.452, 0.892], [6.296, 0.082, 1.74], [3.717, 5.44, 7.699], [2.793, 10.256, 10.511], [5.495, 1.086, 10.395], [10.078, 8.515, 1.424], [6.355, 1.83, 4.105], [6.328, 4.442, 7.949], [9.75, 5.616, 10.511], [4.886, 10.437, 4.485], [10.507, 10.271, 5.811], [7.234, 8.642, 3.905], [10.273, 2.526, 8.724], [6.545, 6.085, 10.776]], "W": [[7.339, 8.645, 8.575], [10.158, 0.91, 4.847], [1.697, 0.506, 9.685], [5.792, 7.628, 0.727], [7.515, 5.334, 6.834], [3.487, 9.374, 4.637]]}}, "structure_relaxed_by_dft": {"cubic_cell_side_angstrom": 10.974, "positions_angstrom": {"In": [[2.758, 3.397, 0.841], [8.63, 1.329, 9.074], [5.548, 2.466, 8.884], [2.454, 8.124, 10.365], [3.632, 4.18, 5.838], [8.488, 7.633, 2.558], [3.025, 7.083, 6.683], [5.196, 5.664, 9.208], [10.378, 1.349, 1.507], [8.826, 8.821, 5.523], [7.019, 1.703, 0.724], [10.293, 4.092, 3.022], [6.721, 2.072, 5.986], [2.178, 1.399, 3.267], [10.785, 3.56, 6.897], [2.963, 1.401, 6.404], [9.742, 9.568, 10.651], [10.749, 3.794, 10.237], [0.93, 9.308, 6.929], [5.779, 7.094, 4.451], [0.082, 6.545, 0.885], [6.729, 10.755, 3.616], [7.951, 4.668, 0.524], [0.268, 6.501, 5.018], [2.399, 4.191, 8.846], [4.452, 10.933, 0.718], [0.646, 9.062, 2.842], [10.368, 6.698, 8.684], [2.719, 6.222, 2.909], [5.243, 3.458, 3.232]], "O": [[1.705, 8.305, 5.071], [2.364, 5.761, 5.131], [1.977, 3.185, 6.995], [8.914, 5.657, 2.2], [3.485, 2.497, 4.499], [7.634, 6.678, 5.556], [6.624, 3.493, 1.701], [1.58, 2.314, 10.218], [4.143, 3.809, 9.927], [7.288, 9.282, 6.859], [8.828, 0.622, 0.262], [2.986, 0.95, 8.492], [0.56, 10.755, 8.47], [7.024, 1.338, 7.799], [8.475, 10.892, 4.666], [4.577, 8.902, 1.119], [10.89, 0.004, 3.073], [9.593, 2.108, 3.5], [2.518, 10.209, 3.248], [7.518, 3.0, 10.054], [2.189, 8.156, 8.18], [4.738, 2.524, 6.857], [10.468, 7.637, 6.777], [8.569, 10.156, 9.013], [0.637, 5.783, 2.844], [2.735, 10.327, 6.111], [0.972, 1.345, 5.102], [10.066, 7.971, 4.016], [0.586, 5.024, 8.285], [5.839, 6.715, 2.271], [4.194, 6.995, 10.487], [7.634, 3.943, 5.697], [3.548, 1.6, 1.654], [3.849, 7.88, 3.547], [1.525, 4.914, 10.901], [3.702, 4.561, 2.264], [6.649, 6.9, 7.953], [9.678, 3.311, 1.017], [5.953, 8.921, 9.651], [1.83, 7.737, 1.532], [8.674, 7.761, 9.371], [5.226, 5.062, 4.756], [0.412, 0.047, 0.116], [1.015, 2.729, 2.165], [10.501, 4.579, 5.104], [9.539, 1.958, 6.183], [9.054, 5.22, 7.636], [4.559, 8.182, 5.885], [0.344, 7.961, 10.121], [7.37, 8.447, 0.889], [6.278, 0.073, 1.723], [3.715, 5.429, 7.68], [2.794, 10.229, 10.471], [5.503, 1.059, 10.341], [10.062, 8.489, 1.434], [6.349, 1.845, 4.051], [6.315, 4.409, 7.93], [9.72, 5.599, 10.49], [4.879, 10.462, 4.538], [10.459, 10.233, 5.812], [7.201, 8.635, 3.888], [10.272, 2.514, 8.705], [6.544, 6.079, 10.739]], "W": [[7.308, 8.639, 8.553], [10.127, 0.9, 4.847], [1.673, 0.508, 9.665], [5.78, 7.608, 0.718], [7.496, 5.32, 6.812], [3.487, 9.369, 4.638]]}}, "run_times": ["melt and quench on the learned potential PET-MAD-S 1.6 (with VASP's single points, to correct its pressure), 6 runs (99 to 103 atoms): 2,645 to 4,719 s each on 16 vCPUs (AMD EPYC, Intel Xeon).", "r²SCAN+rVV10 relaxation in VASP, 6 runs (99 to 103 atoms): 562 to 4,084 s each on 16 vCPUs (AMD EPYC).", "r²SCAN response to a field in VASP, 4 runs (99 atoms): 1,366 to 3,021 s each on 16 vCPUs (AMD EPYC, Intel Xeon).", "r²SCAN+rVV10 force constants in VASP, 4 runs (99 atoms): 790 to 1,317 s each on 16 vCPUs (AMD EPYC, Intel Xeon).", "r²SCAN+rVV10 elastic constants in VASP, 6 runs (99 to 103 atoms): 1,754 to 2,367 s each on 16 vCPUs (AMD EPYC, Intel Xeon).", "HSE06 levels in VASP, 4 runs (99 atoms): 245 to 369 s each on 16 vCPUs (AMD EPYC).", "r²SCAN optical spectrum in VASP, 4 runs (99 atoms): 1,215 to 2,542 s each on 16 vCPUs (AMD EPYC, Intel Xeon)."]}